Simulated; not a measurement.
{"formula": "SmScO3", "space_group": "Pnma", "property": "each d shell's own U and V, and the gap and moments with them", "method": {"name": "linear response for U and V, starting from the crystal as relaxed in r²SCAN", "program": "dft", "settings": {"element": "Sc"}, "run_in": "PBEsol+U+V", "as_run": ["The DFT code calculated U and V by linear response in PBEsol, without spin and with no atom moved, and repeated that until they were self-consistent."], "by_quantity": ["band gap: PBEsol with its own U and V"], "in_general": "U, the repulsion within a d shell, and V, that with the ligands' p shells, come from their occupations' response to shifted levels, self-consistently in PBEsol, on the ground state's structure and magnetic order. A U belongs to its functional and orbitals, here the 2+ ions'. Gaps missed measured ones by 0.7 eV on average. A 3d oxide's valence top can be falsely O p, as in LiCoO₂. The DFT code calculates the states, their responses and each U and V. Our own scripts take means, gaps and orbitals' shares from its outputs, and the middle of any V that it gives only as a range.", "caveats": ["U and V are calculated, but the orbitals on which they act were chosen here partly for giving gaps nearer to some measured ones, perhaps including this crystal's.", "Our PAW files hold the 4f electrons of Sm in the core, as those of a trivalent ion, so its 4f moments and levels are left out unless a method treats that shell by name."]}, "notes": ["The DFT code calculated U and V by linear response in PBEsol, without spin and with no atom moved, and repeated that until they were self-consistent."], "structure": {"cell": {"a": 5.774, "b": 7.966, "c": 5.513}, "sites": [["Sm", "4c", 0.0603, 0.25, 0.4825], ["Sc", "4a", 0, 0, 0], ["O", "4c", 0.4542, 0.25, 0.6167], ["O", "8d", 0.1971, 0.5612, 0.6952]], "relaxed_in": "r²SCAN", "starting_structure": "a measured one from the Crystallography Open Database"}, "values": {"mean_U_by_linear_response_in_eV": 4.6, "mean_V_to_the_ligands_by_linear_response_in_eV": 0.84, "band_gap_by_PBEsol+U+V_in_eV": 5.05, "largest_moment_of_an_atom_by_PBEsol+U+V_in_μB": 0, "d_share_of_the_valence-band_top_by_PBEsol+U+V_in_%": 1}, "notes_on_the_results": {"notes": ["U: Sc 4.60 eV. V: Sc–O 0.84 eV at 2.09 to 2.11 Å.", "Raising the d levels of one Sc atom drives electrons out of its shell at 0.179 per eV with the potential held, and at 0.102 once the other electrons have responded. U is roughly the difference of those two rates' reciprocals.", "Occupations of the natural d orbitals, out of 1: Sc, 1.14 electrons, 0.18 × 2, 0.07 × 3 of each spin.", "Band gap: U and V give 5.05 eV, the same U alone gives 4.99 eV, and plain PBEsol gives 4.39 eV.", "Within 0.3 eV of the k-mesh's band edges, the valence band is 94% O p, and the conduction band 27% Sc d, 4% O p and 70% other orbitals. Here d is counted on the 2+ ions' orbitals, and the other orbitals are all the rest, such as s bands and the other cations' empty shells."]}, "run_times": {"this_calculation": ["PBEsol+U+V self-consistent Hubbard parameters by DFPT with ground states and bands (20 atoms, 2×2×2 k-mesh, 4-point q-mesh): 2.4 min on 16 vCPUs (AMD EPYC)."]}}